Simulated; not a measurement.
{"formula": "Sr2W3O10", "space_group": "C2/m", "property": "relaxed structure and formation energy", "method": {"name": "r²SCAN+U (U = 3 eV on W)", "program": "dft", "known_error": "On oxides and halides with a U in our tests, it missed measured formation enthalpies by 0.03 eV per atom and volumes by 1% on average. Its competing phases and elements may have used any of our builds. Put on one zero, their energies agreed within 0.13 meV per atom in nine of ten, but about one magnetic run in fifty ended in another state."}, "notes": ["DFT took every step of the relaxation. No distortion of lower symmetry was looked for, except any that an order of spins or orbitals brings, so the crystal may be unstable against one.", "The values with spin–orbit coupling rest on a further run, with no atom moved and the spins started along c. All the others leave it out.", "The hull is built from a list of measured and predicted phases of these elements, in the same method. Most of those were relaxed by a learned potential and then loosely by DFT, which in a few left the potential's cell as it was.", "The energies of the metals with a U, and of O₂, F₂ and Cl₂, each have a shift that is fitted to measured formation enthalpies.", "A label such as Sr1 counts that element's sites, in the structure's order.", "The formation energy is relative to fcc Sr (ferromagnetic in r²SCAN, unlike the real metal; the moments lower that metal by about 8 meV per Sr atom), W's fitted energy and O₂'s fitted energy.", "Our list of phases has no other structure of this formula, so none was compared.", "The formation energy isn't corrected for spin–orbit coupling.", "The gap in r²SCAN+U may be too narrow, but a U on Mo or W can also open a gap in a crystal that is really a metal.", "The magnetic orders were compared without spin–orbit coupling, which is strong on W, and can change which is lowest.", "r²SCAN+U can choose the wrong magnetic order, or give one to a crystal that really has none.", "A U can give moments to a compound with one d electron that really has none, as it does the metal SrVO₃, and VO₂, whose ions really pair."], "caution": "Some of these results are doubtful; see the notes after them.", "values": {"formation_energy_eV_per_atom": -2.574, "energy_above_hull_meV_per_atom": 86, "band_gap_eV": 1.06, "gap_is_direct": false, "least_direct_gap_eV": 1.16, "density_g_per_cm3": 7.6, "volume_Å3_per_atom": 12.91, "magnetic_order": "antiferromagnetic", "kind_of_order_is_decided_in_this_method": true, "net_moment_μB_per_formula_unit": 0.0, "band_gap_with_spin_orbit_eV": 1.04, "dimensions_of_bonding": 3, "is_polar": false, "nearest_neighbours_Å": {"W–O": 1.77, "Sr–O": 2.47}, "neighbours": {"Sr1": "12 O at 2.61 to 3.11 Å [SrO₁₂ cuboctahedron]", "Sr2": "13 O at 2.47 to 3.38 Å", "W1 and W2": "6 O at 1.77 to 2.08 Å [WO₆ octahedron, uneven bonds, angles 82 to 99°]", "W3": "6 O at 1.80 to 2.04 Å [WO₆ octahedron, uneven bonds, angles 77 to 103°]", "O1": "2 W at 1.97 Å (180° apart) and 4 Sr (2 at 3.11 and 2 at 3.31 Å)", "O2": "2 W at 2.04 Å (103° apart) and 2 Sr at 2.61 Å", "O3": "2 W at 1.98 Å (98° apart) and 2 Sr at 2.64 and 3.13 Å", "O4": "1 W at 1.77 Å and 4 Sr (1 at 2.71, 1 at 3.06 and 2 at 3.07 Å)", "O5": "2 W at 1.90 and 2.00 Å (173° apart) and 2 Sr at 3.02 Å", "O6": "3 W (1 at 2.00 and 2 at 2.08 Å)", "O7": "2 W at 1.89 and 2.05 Å (137° apart) and 2 Sr at 2.76 and 2.83 Å", "O8": "1 W at 1.80 Å and 3 Sr (1 at 2.47, 1 at 2.74 and 1 at 2.93 Å)"}, "shortest_distances_of_other_pairs_Å": {"W–W": 2.98, "Sr–W": 3.43, "Sr–Sr": 3.9}, "lowest_mixture_of_other_formulas": [{"formula": "SrWO4", "space_group": "I4_1/a", "share_of_atoms": 0.8, "formation_energy_eV_per_atom": -2.828, "structure_is_from": "the Materials Project"}, {"formula": "WO2", "space_group": "P4_2/mnm", "share_of_atoms": 0.2, "formation_energy_eV_per_atom": -1.988, "structure_is_from": "the Materials Project"}], "energy_above_that_mixture_meV_per_atom": 86}, "structure": {"cell": {"a": 18.384, "b": 5.982, "c": 7.669, "beta": 113.24}, "sites": [["Sr", "4i", 0.1024, 0, 0.7175], ["Sr", "4i", 0.2042, 0, 0.3281], ["W", "4g", 0, 0.2495, 0], ["W", "4i", 0.3123, 0, 0.9637], ["W", "4i", 0.4154, 0, 0.5145], ["O", "4e", 0.25, 0.25, 0], ["O", "4h", 0, 0.2881, 0.5], ["O", "4i", 0.0194, 0, 0.1817], ["O", "4i", 0.2682, 0, 0.7126], ["O", "4i", 0.3715, 0, 0.2455], ["O", "4i", 0.4736, 0, 0.7961], ["O", "8j", 0.1071, 0.2598, 0.0299], ["O", "8j", 0.1453, 0.2656, 0.4829]], "relaxed_in": "r²SCAN+U (U = 3 eV on W)", "before_relaxation": {"source": "a calculated one from the Alexandria database", "space_group": "C2/m", "cell": {"a": 18.637, "b": 6.191, "c": 7.695, "beta": 113.08}, "sites": [["Sr", "4i", 0.1061, 0, 0.7159], ["Sr", "4i", 0.2048, 0, 0.3313], ["W", "4g", 0, 0.244, 0], ["W", "4i", 0.3138, 0, 0.9638], ["W", "4i", 0.4167, 0, 0.518], ["O", "4e", 0.25, 0.25, 0], ["O", "4h", 0, 0.2914, 0.5], ["O", "4i", 0.0174, 0, 0.1835], ["O", "4i", 0.2643, 0, 0.7071], ["O", "4i", 0.3708, 0, 0.2468], ["O", "4i", 0.4753, 0, 0.8066], ["O", "8j", 0.1084, 0.2552, 0.0317], ["O", "8j", 0.1439, 0.2683, 0.4756]]}}, "notes_on_the_results": {"notes": ["Through its 12 O, Sr1 shares faces with 4 Sr and 5 W, edges with 1 Sr and 2 W, and corners with 5 Sr and 2 W. Through its 13 O, Sr2 shares faces with 6 Sr and 4 W, edges with 2 W, and corners with 5 Sr and 3 W. Through its 6 O, W1 shares edges with 4 Sr and 2 W, and corners with 4 W (W–O–W 133 to 137°). Through its 6 O, W2 shares faces with 6 Sr, and corners with 1 Sr and 5 W (W–O–W 137 to 180°). Through its 6 O, W3 shares faces with 3 Sr, an edge with 1 W, and corners with 4 Sr and 3 W (W–O–W 133 to 173°).", "Occupations of the d shells' natural orbitals, out of 1 for each spin, with U = 3 eV on W: W1, majority 0.94, 0.38, 0.35, 0.33, 0.30 and minority 0.37, 0.34, 0.29, 0.27, 0.21; W2, majority 0.93, 0.38, 0.33 × 2, 0.32 and minority 0.37, 0.32, 0.30, 0.29, 0.26; W3, 0.40, 0.39, 0.36, 0.33 × 2 in both spins.", "The electrons with a U may settle in several states, and this is the lowest that a search found in this cell.", "The band gap is indirect, from the zone-boundary point k = (0.5, 0.5, 0) to the zone-boundary point k = (1, 0, 0). The least direct gap lies at a point near k = (0, 0.46, 0.02). Here k is in the reciprocal axes of the conventional cell.", "A U works against bonds between atoms of Mo or W, and favours moments in their place. In our tests the U stretched the Mo–Mo pairs of four halides 0.6 to 0.7 Å beyond their measured lengths, which r²SCAN alone missed by 0.2 to 0.3. It stretched two other crystals' by 0.2, and left several as they were. In this crystal, atoms of Mo or W have moments, and their polyhedra share edges or faces. Not all such neighbours really bond. But if these do, their moments, their couplings and the gap may be false, and a form with shorter bonds may be more stable. An oxide may also seem much more stable than it is: of 36 with such moments, the U lowered the energy above the hull in 28, and by over 100 meV per atom in 11."]}, "run_times": {"relaxation_and_ground_state": ["The learned potential PET-MAD, first guess at the structure, which DFT may not use (30 atoms): 16 s on 4 vCPUs (AMD EPYC).", "r²SCAN+U single point, 11 runs (30 atoms, spin-polarised): from 23 s (16 k-points, light settings) to 3.3 min (128 k-points) on 4 vCPUs, summing to 14 min.", "r²SCAN+U single point, 3 runs (30 atoms, spin-polarised): from 12 s (24 k-points) to 59 s (128 k-points) on 16 vCPUs, summing to 90 s.", "r²SCAN+U single point, 2 runs (30 atoms, spin-polarised): 4 s (243 k-points) and 6 s (120 k-points) on one H100 GPU.", "r²SCAN+U search for the lowest filling of the orbitals, 3 runs (30 atoms, 9 k-points, spin-polarised, light settings): 36 s to 43 min each on 4 vCPUs, summing to 47 min.", "r²SCAN+U search for the lowest filling of the orbitals (30 atoms, 8 k-points, spin-polarised, light settings): 3 s on one H100 GPU.", "r²SCAN+U single point (30 atoms, 24 k-points, spin-polarised): 31 s on 16 vCPUs (AMD EPYC).", "r²SCAN+U single point (30 atoms, 24 k-points, spin-polarised): 2.4 min on 4 vCPUs (Intel Xeon 6975P-C).", "r²SCAN+U relaxation (30 atoms, 120 k-points, spin-polarised, 9 steps): 7 s on one H100 GPU.", "r²SCAN+U relaxation, 10 runs: from 18 s (30 atoms, 24 k-points, spin-polarised, 7 steps) to 3.0 min (60 atoms, 3×3×3 k-mesh, spin-polarised, 9 steps) on 16 vCPUs, summing to 11 min.", "r²SCAN+U single point, 40 runs: from 8 s (30 atoms, 48 k-points, light settings) to 72 s (60 atoms, 64 k-points, spin-polarised) on 16 vCPUs (AMD EPYC), summing to 21 min.", "r²SCAN+U relaxation, 3 runs (60 atoms, spin-polarised): from 59 s (24 k-points, 7 steps) to 2.5 min (24 k-points, 9 steps) on 16 vCPUs (AMD EPYC), summing to 4.7 min.", "r²SCAN+U single point with band energies (30 atoms, 120 k-points, bands at 145 k-points, spin-polarised): 8 s on one H100 GPU.", "r²SCAN+U single point with band energies, 2 runs (30 atoms, 120 k-points, spin-polarised): 62 s (bands at 45 k-points) and 82 s (bands at 15 k-points) on 16 vCPUs (AMD EPYC).", "r²SCAN+U single point with band energies (30 atoms, 16 k-points, bands at 15 k-points, spin-polarised): 68 s on 4 vCPUs (Intel Xeon 6975P-C).", "r²SCAN+U+SOC single point with band energies (30 atoms, 16 k-points, bands at 15 k-points): 3.0 min on 16 vCPUs (AMD EPYC).", "Together these used 16 vCPU-hours and 28 s of an H100."]}}